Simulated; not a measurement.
{"formula": "BaIr2Al3", "space_group": "Cmcm", "property": "Bader charges", "method": {"name": "r²SCAN, with Bader's analysis of the density", "program": "our DFT code", "known_error": "In our tests on over 100 crystals, our DFT code's and VASP's mean charges of an element differed by 0.01 e in the median, and by about 0.3 e at most, in perchlorates, where our DFT code's match a calculation with all the electrons."}, "notes": ["A Bader charge is not an oxidation state: in a salt it's usually smaller, and in an alloy it also counts how the atoms share the space.", "Our own script averages the atoms' charges, and gives any maximum of the density on a bond between two like atoms of a non-metal or metalloid to those atoms.", "Electrons between the atoms, as in an electride, count as an atom's unless the density has a maximum there.", "The values leave out spin–orbit coupling."], "structure": {"cell": {"a": 10.842, "b": 7.743, "c": 5.636}, "sites": [["Ba", "4c", 0, 0.1421, 0.25], ["Ir", "8e", 0.3109, 0, 0], ["Al", "4c", 0, 0.5709, 0.25], ["Al", "8g", 0.2072, 0.7753, 0.25]], "relaxed_in": "r²SCAN", "starting_structure": "a calculated one from the Alexandria database"}, "values": {"mean_charges_e": {"Ba": 1.15, "Ir": -3.06, "Al": 1.65}, "mean_basin_volumes_Å3": {"Ba": 26.0, "Ir": 32.1, "Al": 9.4}}, "ground_state": {"method": "r²SCAN", "program": "our DFT code", "energy_above_hull_meV_per_atom": 2, "magnetic_order": "none"}, "run_times": {"this_property": ["Our DFT code, r²SCAN single point with Bader charges (12 atoms, 420 k-points): 13 s on 16 vCPUs (AMD EPYC)."]}}